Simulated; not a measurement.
{"formula": "Mg2SiS4", "space_group": "Pnma", "property": "infrared spectrum", "method": {"name": "r²SCAN, from the harmonic vibrations at Γ and the Born charges", "program": "dft", "known_error": "In our tests of r²SCAN on 200 measured infrared and Raman lines of 41 crystals, half of the frequencies were within 1.6% and nine in ten within 7%, soft ones worst, but no intensity was compared with a measurement."}, "notes": ["By symmetry, the optical modes are 11Ag + 7B1g + 11B2g + 7B3g, seen in Raman spectra alone; 13B1u + 9B2u + 13B3u, seen in infrared spectra alone; and 10Au, seen in neither.", "The lines are at their harmonic, transverse frequencies. Stability away from Γ wasn't calculated. Intensities are areas, averaged over directions and for a mole of the formula as it's written. A relative one has the largest as 100, and is null where symmetry forbids the line. Brackets give the direction of the field that is absorbed. Only the main shares of the kinetic energy are given. A line with no motion named may still stretch bonds.", "The remaining notes are on the crystal's structure and ground state.", "The gap in r²SCAN is typically 20 to 30% too narrow, by our tests."], "caution": "Some of these results are doubtful; see the notes after them.", "structure": {"cell": {"a": 12.722, "b": 7.434, "c": 5.926}, "sites": [["Mg", "4a", 0, 0, 0], ["Mg", "4c", 0.2312, 0.25, 0.4927], ["Si", "4c", 0.4105, 0.25, 0.9059], ["S", "4c", 0.065, 0.25, 0.739], ["S", "4c", 0.4078, 0.25, 0.2611], ["S", "8d", 0.1661, 0.5242, 0.2533]], "relaxed_in": "r²SCAN", "starting_structure": "a calculated one from the Materials Project"}, "values": {"infrared_active_lines": 35, "strongest_line_cm-1": 251, "its_intensity_km_per_mol": 487, "total_intensity_km_per_mol": 3386, "highest_polar_longitudinal_frequency_cm-1": 594, "lines": [{"frequency_cm-1": 70, "symmetry": "Au", "relative_intensity": null, "raman_active": false, "kinetic_energy": "S 65%, Mg 22%", "motion": "shifts SiS₄ groups"}, {"frequency_cm-1": 82, "symmetry": "B3u (∥ a)", "relative_intensity": 0, "raman_active": false, "kinetic_energy": "S 60%, Mg 25%, Si 16%", "motion": "shifts SiS₄ groups"}, {"frequency_cm-1": 94, "symmetry": "B3g", "relative_intensity": null, "raman_active": true, "kinetic_energy": "S 51%, Mg 41%"}, {"frequency_cm-1": 103, "symmetry": "Ag", "relative_intensity": null, "raman_active": true, "kinetic_energy": "S 59%, Mg 31%"}, {"frequency_cm-1": 106, "symmetry": "Au", "relative_intensity": null, "raman_active": false, "kinetic_energy": "S 58%, Mg 41%"}, {"frequency_cm-1": 109, "symmetry": "B2u (∥ b)", "relative_intensity": 2, "raman_active": false, "kinetic_energy": "S 54%, Mg 44%"}, {"frequency_cm-1": 126, "symmetry": "B1u (∥ c)", "relative_intensity": 0, "raman_active": false, "kinetic_energy": "S 64%, Mg 25%", "motion": "shifts SiS₄ groups"}, {"frequency_cm-1": 129, "symmetry": "B2g", "relative_intensity": null, "raman_active": true, "kinetic_energy": "S 65%, Si 27%", "motion": "shifts SiS₄ groups"}, {"frequency_cm-1": 133, "symmetry": "Ag", "relative_intensity": null, "raman_active": true, "kinetic_energy": "S 60%, Si 25%, Mg 16%", "motion": "shifts SiS₄ groups"}, {"frequency_cm-1": 135, "symmetry": "B2u (∥ b)", "relative_intensity": 0, "raman_active": false, "kinetic_energy": "Mg 59%, S 41%"}, {"frequency_cm-1": 136, "symmetry": "Au", "relative_intensity": null, "raman_active": false, "kinetic_energy": "Mg 60%, S 33%"}, {"frequency_cm-1": 138, "symmetry": "B1g", "relative_intensity": null, "raman_active": true, "kinetic_energy": "S 77%, Si 22%", "motion": "shifts SiS₄ groups"}, {"frequency_cm-1": 142, "symmetry": "B1u (∥ c)", "relative_intensity": 0, "raman_active": false, "kinetic_energy": "Mg 53%, S 45%"}, {"frequency_cm-1": 146, "symmetry": "B2g", "relative_intensity": null, "raman_active": true, "kinetic_energy": "S 61%, Mg 23%, Si 16%", "motion": "shifts SiS₄ groups"}, {"frequency_cm-1": 147, "symmetry": "B2u (∥ b)", "relative_intensity": 13, "raman_active": false, "kinetic_energy": "Mg 63%, S 32%"}, {"frequency_cm-1": 160, "symmetry": "B3g", "relative_intensity": null, "raman_active": true, "kinetic_energy": "S 86%", "motion": "turns SiS₄ groups"}, {"frequency_cm-1": 163, "symmetry": "B1g", "relative_intensity": null, "raman_active": true, "kinetic_energy": "S 75%", "motion": "turns SiS₄ groups"}, {"frequency_cm-1": 170, "symmetry": "B1u (∥ c)", "relative_intensity": 0, "raman_active": false, "kinetic_energy": "Mg 64%, S 30%"}, {"frequency_cm-1": 171, "symmetry": "B3u (∥ a)", "relative_intensity": 7, "raman_active": false, "kinetic_energy": "Mg 52%, S 35%"}, {"frequency_cm-1": 172, "symmetry": "B3g", "relative_intensity": null, "raman_active": true, "kinetic_energy": "S 71%, Mg 22%", "motion": "turns SiS₄ groups"}, {"frequency_cm-1": 176, "symmetry": "B3u (∥ a)", "relative_intensity": 0, "raman_active": false, "kinetic_energy": "Mg 52%, S 42%"}, {"frequency_cm-1": 177, "symmetry": "Au", "relative_intensity": null, "raman_active": false, "kinetic_energy": "Mg 56%, S 33%"}, {"frequency_cm-1": 178, "symmetry": "Ag", "relative_intensity": null, "raman_active": true, "kinetic_energy": "S 72%, Mg 26%"}, {"frequency_cm-1": 182, "symmetry": "B2g", "relative_intensity": null, "raman_active": true, "kinetic_energy": "S 80%"}, {"frequency_cm-1": 185, "symmetry": "B1u (∥ c)", "relative_intensity": 0, "raman_active": false, "kinetic_energy": "Mg 45%, S 34%, Si 21%"}, {"frequency_cm-1": 188, "symmetry": "Ag", "relative_intensity": null, "raman_active": true, "kinetic_energy": "S 78%", "motion": "turns SiS₄ groups"}, {"frequency_cm-1": 190, "symmetry": "B1g", "relative_intensity": null, "raman_active": true, "kinetic_energy": "S 90%", "motion": "turns SiS₄ groups"}, {"frequency_cm-1": 198, "symmetry": "Au", "relative_intensity": null, "raman_active": false, "kinetic_energy": "S 81%, Mg 17%", "motion": "turns SiS₄ groups"}, {"frequency_cm-1": 200, "symmetry": "B3g", "relative_intensity": null, "raman_active": true, "kinetic_energy": "S 86%", "motion": "bends SiS₄ groups"}, {"frequency_cm-1": 208, "symmetry": "Ag", "relative_intensity": null, "raman_active": true, "kinetic_energy": "Mg 57%, S 35%"}, {"frequency_cm-1": 209, "symmetry": "B1g", "relative_intensity": null, "raman_active": true, "kinetic_energy": "Mg 55%, S 45%", "motion": "stretches Mg–S"}, {"frequency_cm-1": 213, "symmetry": "B2g", "relative_intensity": null, "raman_active": true, "kinetic_energy": "S 78%, Mg 21%", "motion": "bends SiS₄ groups"}, {"frequency_cm-1": 219, "symmetry": "B3u (∥ a)", "relative_intensity": 2, "raman_active": false, "kinetic_energy": "S 54%, Mg 38%"}, {"frequency_cm-1": 220, "symmetry": "B2u (∥ b)", "relative_intensity": 0, "raman_active": false, "kinetic_energy": "S 68%, Mg 20%"}, {"frequency_cm-1": 230, "symmetry": "B1g", "relative_intensity": null, "raman_active": true, "kinetic_energy": "S 91%", "motion": "bends SiS₄ groups"}, {"frequency_cm-1": 236, "symmetry": "B2g", "relative_intensity": null, "raman_active": true, "kinetic_energy": "S 78%, Mg 16%", "motion": "bends SiS₄ groups"}, {"frequency_cm-1": 238, "symmetry": "B2u (∥ b)", "relative_intensity": 17, "raman_active": false, "kinetic_energy": "Mg 56%, S 38%", "motion": "stretches Mg–S"}, {"frequency_cm-1": 240, "symmetry": "B1u (∥ c)", "relative_intensity": 7, "raman_active": false, "kinetic_energy": "S 73%, Mg 25%", "motion": "stretches Mg–S"}, {"frequency_cm-1": 243, "symmetry": "B3u (∥ a)", "relative_intensity": 20, "raman_active": false, "kinetic_energy": "Mg 54%, S 46%", "motion": "stretches Mg–S"}, {"frequency_cm-1": 248, "symmetry": "Au", "relative_intensity": null, "raman_active": false, "kinetic_energy": "S 52%, Mg 44%", "motion": "stretches Mg–S"}, {"frequency_cm-1": 251, "symmetry": "B1u (∥ c)", "relative_intensity": 100, "raman_active": false, "kinetic_energy": "Mg 73%, S 26%", "motion": "stretches Mg–S"}, {"frequency_cm-1": 259, "symmetry": "B3u (∥ a)", "relative_intensity": 46, "raman_active": false, "kinetic_energy": "Mg 56%, S 41%", "motion": "stretches Mg–S"}, {"frequency_cm-1": 261, "symmetry": "Ag", "relative_intensity": null, "raman_active": true, "kinetic_energy": "S 75%, Mg 23%", "motion": "bends SiS₄ groups"}, {"frequency_cm-1": 263, "symmetry": "B3g", "relative_intensity": null, "raman_active": true, "kinetic_energy": "S 75%, Mg 23%", "motion": "stretches Mg–S"}, {"frequency_cm-1": 265, "symmetry": "B2g", "relative_intensity": null, "raman_active": true, "kinetic_energy": "Mg 55%, S 41%", "motion": "stretches Mg–S"}, {"frequency_cm-1": 266, "symmetry": "B2u (∥ b)", "relative_intensity": 0, "raman_active": false, "kinetic_energy": "S 57%, Mg 43%", "motion": "stretches Mg–S"}, {"frequency_cm-1": 266, "symmetry": "Au", "relative_intensity": null, "raman_active": false, "kinetic_energy": "S 67%, Mg 33%", "motion": "stretches Mg–S"}, {"frequency_cm-1": 270, "symmetry": "Au", "relative_intensity": null, "raman_active": false, "kinetic_energy": "Mg 60%, S 39%", "motion": "stretches Mg–S"}, {"frequency_cm-1": 272, "symmetry": "B3u (∥ a)", "relative_intensity": 37, "raman_active": false, "kinetic_energy": "S 50%, Mg 47%", "motion": "stretches Mg–S"}, {"frequency_cm-1": 274, "symmetry": "B2u (∥ b)", "relative_intensity": 51, "raman_active": false, "kinetic_energy": "S 71%, Mg 28%", "motion": "bends SiS₄ groups"}, {"frequency_cm-1": 278, "symmetry": "Ag", "relative_intensity": null, "raman_active": true, "kinetic_energy": "S 70%, Mg 24%", "motion": "bends SiS₄ groups"}, {"frequency_cm-1": 279, "symmetry": "B3g", "relative_intensity": null, "raman_active": true, "kinetic_energy": "S 93%", "motion": "bends SiS₄ groups"}, {"frequency_cm-1": 284, "symmetry": "B1u (∥ c)", "relative_intensity": 0, "raman_active": false, "kinetic_energy": "S 55%, Mg 42%", "motion": "stretches Mg–S"}, {"frequency_cm-1": 285, "symmetry": "B1g", "relative_intensity": null, "raman_active": true, "kinetic_energy": "S 84%", "motion": "bends SiS₄ groups"}, {"frequency_cm-1": 292, "symmetry": "B3u (∥ a)", "relative_intensity": 11, "raman_active": false, "kinetic_energy": "S 58%, Mg 42%", "motion": "stretches Mg–S"}, {"frequency_cm-1": 297, "symmetry": "B1u (∥ c)", "relative_intensity": 10, "raman_active": false, "kinetic_energy": "S 56%, Mg 41%", "motion": "stretches Mg–S"}, {"frequency_cm-1": 305, "symmetry": "Au", "relative_intensity": null, "raman_active": false, "kinetic_energy": "Mg 62%, S 37%", "motion": "stretches Mg–S"}, {"frequency_cm-1": 305, "symmetry": "B2u (∥ b)", "relative_intensity": 38, "raman_active": false, "kinetic_energy": "Mg 62%, S 37%", "motion": "stretches Mg–S"}, {"frequency_cm-1": 312, "symmetry": "B2g", "relative_intensity": null, "raman_active": true, "kinetic_energy": "S 61%, Mg 35%", "motion": "bends SiS₄ groups"}, {"frequency_cm-1": 318, "symmetry": "B1u (∥ c)", "relative_intensity": 3, "raman_active": false, "kinetic_energy": "S 50%, Mg 41%", "motion": "stretches Mg–S"}, {"frequency_cm-1": 327, "symmetry": "B3u (∥ a)", "relative_intensity": 6, "raman_active": false, "kinetic_energy": "Mg 76%, S 22%", "motion": "stretches Mg–S"}, {"frequency_cm-1": 334, "symmetry": "Ag", "relative_intensity": null, "raman_active": true, "kinetic_energy": "S 77%", "motion": "bends SiS₄ groups"}, {"frequency_cm-1": 335, "symmetry": "B2g", "relative_intensity": null, "raman_active": true, "kinetic_energy": "S 68%, Mg 22%", "motion": "bends SiS₄ groups"}, {"frequency_cm-1": 340, "symmetry": "B1u (∥ c)", "relative_intensity": 34, "raman_active": false, "kinetic_energy": "Mg 56%, S 39%", "motion": "stretches Mg–S"}, {"frequency_cm-1": 346, "symmetry": "B3u (∥ a)", "relative_intensity": 0, "raman_active": false, "kinetic_energy": "S 68%, Mg 23%", "motion": "bends SiS₄ groups"}, {"frequency_cm-1": 404, "symmetry": "B3u (∥ a)", "relative_intensity": 0, "raman_active": false, "kinetic_energy": "S 96%", "motion": "stretches Si–S symmetrically"}, {"frequency_cm-1": 404, "symmetry": "Ag", "relative_intensity": null, "raman_active": true, "kinetic_energy": "S 100%", "motion": "stretches Si–S symmetrically"}, {"frequency_cm-1": 407, "symmetry": "B1u (∥ c)", "relative_intensity": 12, "raman_active": false, "kinetic_energy": "S 93%", "motion": "stretches Si–S symmetrically"}, {"frequency_cm-1": 407, "symmetry": "B2g", "relative_intensity": null, "raman_active": true, "kinetic_energy": "S 94%", "motion": "stretches Si–S symmetrically"}, {"frequency_cm-1": 492, "symmetry": "B2u (∥ b)", "relative_intensity": 94, "raman_active": false, "kinetic_energy": "Si 60%, S 39%", "motion": "stretches Si–S antisymmetrically"}, {"frequency_cm-1": 493, "symmetry": "B3g", "relative_intensity": null, "raman_active": true, "kinetic_energy": "Si 62%, S 38%", "motion": "stretches Si–S antisymmetrically"}, {"frequency_cm-1": 493, "symmetry": "Ag", "relative_intensity": null, "raman_active": true, "kinetic_energy": "Si 61%, S 39%", "motion": "stretches Si–S antisymmetrically"}, {"frequency_cm-1": 499, "symmetry": "B2g", "relative_intensity": null, "raman_active": true, "kinetic_energy": "Si 61%, S 39%", "motion": "stretches Si–S antisymmetrically"}, {"frequency_cm-1": 512, "symmetry": "B1g", "relative_intensity": null, "raman_active": true, "kinetic_energy": "Si 61%, S 37%", "motion": "stretches Si–S antisymmetrically"}, {"frequency_cm-1": 519, "symmetry": "Au", "relative_intensity": null, "raman_active": false, "kinetic_energy": "Si 60%, S 35%", "motion": "stretches Si–S antisymmetrically"}, {"frequency_cm-1": 520, "symmetry": "B3u (∥ a)", "relative_intensity": 72, "raman_active": false, "kinetic_energy": "Si 58%, S 37%", "motion": "stretches Si–S antisymmetrically"}, {"frequency_cm-1": 543, "symmetry": "Ag", "relative_intensity": null, "raman_active": true, "kinetic_energy": "Si 63%, S 36%", "motion": "stretches Si–S antisymmetrically"}, {"frequency_cm-1": 548, "symmetry": "B1u (∥ c)", "relative_intensity": 89, "raman_active": false, "kinetic_energy": "Si 63%, S 36%", "motion": "stretches Si–S antisymmetrically"}, {"frequency_cm-1": 551, "symmetry": "B2g", "relative_intensity": null, "raman_active": true, "kinetic_energy": "Si 64%, S 35%", "motion": "stretches Si–S antisymmetrically"}, {"frequency_cm-1": 555, "symmetry": "B1u (∥ c)", "relative_intensity": 21, "raman_active": false, "kinetic_energy": "Si 58%, S 37%", "motion": "stretches Si–S antisymmetrically"}, {"frequency_cm-1": 565, "symmetry": "B3u (∥ a)", "relative_intensity": 0, "raman_active": false, "kinetic_energy": "Si 67%, S 30%", "motion": "stretches Si–S antisymmetrically"}]}, "ground_state": {"method": "r²SCAN", "program": "dft", "energy_above_hull_meV_per_atom": 0, "magnetic_order": "none"}, "notes_on_the_results": {"notes": ["The second strongest line, at 492 cm⁻¹, is 94% as strong as the strongest, so a small error could make them change places.", "The Born charges, as means over directions and each element's atoms, are 2.30 for Mg, 2.68 for Si and −1.82 for S."]}, "run_times": {"this_property": ["r²SCAN DFPT Γ-point phonons, permittivity and Born charges with their ground state (28 atoms, 16 k-points, 16-point k-mesh for the density and further k-points of its own for the field's response): 87 s on 16 vCPUs (AMD EPYC)."]}}